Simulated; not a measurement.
{"series": "A free film of a compound in the phase polar orthorhombic (Pca2₁) with (110) faces, 8 layers of cations thick, at its crystal's own lattice, with 2 × (H2O taken up) on each face of the cell", "what_changes": "the compound", "about": "These values are gathered from the members' own records, and the series may have further members that aren't given here. A pair of members is compared in the methods that have both. The methods disagree on it if two put it in opposite orders, each by more than any stated margin, and it's otherwise too close to tell if one is within that margin. Signs are counted likewise. A percentage is null where the mean size is within the margin. Agreement between methods doesn't show that they're right.", "quantities": [{"quantity": "the mean surface energy of its two faces, against free H2O at 0 K, in J/m²", "methods_and_checks": ["Single points, in VASP unless another code is named, on r²SCAN+rVV10 structures that the learned potential PET-MAD searched, at 0 K with static nuclei. One-shot HSE06 is HSE06's energy and levels on r²SCAN+rVV10's orbitals, without self-consistency. r²SCAN+rVV10's adsorption energies of water, with no vibrations, against 10 heats measured on oxides' powders: 39% off on average (our mark is 25%), and 10 are too large in size; the changes between them are 59% off (mark 50%), and 26 of 33 go the right way. This missed our marks. r²SCAN+rVV10's adsorption energies of water and ammonia, with no vibrations, against 6 from thermal desorption off single faces of TiO2 and MgO: 24% off on average (our mark is 25%), and 5 are too large in size; the changes between them are 40% off (mark 50%), and 6 of 6 go the right way. This met our marks. r²SCAN+rVV10's surface energies with water, against 7 measured on powders: 62% off on average (our mark is 25%), and 0 are too large in size; the changes between them are 92% off (mark 50%), and 13 of 17 go the right way. This missed our marks. A search with twice the effort, from another seed, found a lower form, by over 0.02 J/m², in 3 of 34 films with an ending or moved ions that keep their phase. The largest gain was 0.09 J/m², or 8% of their mean surface energy. The records give the forms so found, but a film with no such start may have missed as much."], "members": [{"member": "HfO2", "r²SCAN+rVV10": 0.216, "r²SCAN": 0.08, "PBEsol": 0.076, "LDA": -0.023, "one-shot HSE06": 0.074}, {"member": "ZrO2", "r²SCAN+rVV10": 0.198, "r²SCAN": 0.075, "PBEsol": 0.071, "LDA": -0.016, "one-shot HSE06": 0.067}, {"member": "Hf0.5Zr0.5O2", "r²SCAN+rVV10": 0.211, "r²SCAN": 0.082, "PBEsol": 0.074, "LDA": -0.02, "one-shot HSE06": 0.077}], "agreement": {"margin": 0.02, "all methods": {"on_each_member's_sign": {"agree": 0, "disagree": 1, "too_close_to_tell": 2}, "on_each_pair's_order": {"agree": 0, "disagree": 0, "too_close_to_tell": 3}}, "r²SCAN against r²SCAN+rVV10": {"on_each_member's_sign": {"agree": 3, "disagree": 0}, "on_each_pair's_order": {"agree": 0, "disagree": 0, "too_close_to_tell": 3}, "mean_difference": -0.129, "mean_absolute_difference_as_percent_of_the_mean_size": 62.1, "mean_absolute_difference_in_changes_between_members_as_percent_of_their_mean_size": null}, "PBEsol against r²SCAN+rVV10": {"on_each_member's_sign": {"agree": 3, "disagree": 0}, "on_each_pair's_order": {"agree": 0, "disagree": 0, "too_close_to_tell": 3}, "mean_difference": -0.135, "mean_absolute_difference_as_percent_of_the_mean_size": 64.6, "mean_absolute_difference_in_changes_between_members_as_percent_of_their_mean_size": null}, "LDA against r²SCAN+rVV10": {"on_each_member's_sign": {"agree": 0, "disagree": 1, "too_close_to_tell": 2}, "on_each_pair's_order": {"agree": 0, "disagree": 0, "too_close_to_tell": 3}, "mean_difference": -0.228, "mean_absolute_difference_as_percent_of_the_mean_size": 109.4, "mean_absolute_difference_in_changes_between_members_as_percent_of_their_mean_size": null}, "one-shot HSE06 against r²SCAN+rVV10": {"on_each_member's_sign": {"agree": 3, "disagree": 0}, "on_each_pair's_order": {"agree": 0, "disagree": 0, "too_close_to_tell": 3}, "mean_difference": -0.136, "mean_absolute_difference_as_percent_of_the_mean_size": 65.1, "mean_absolute_difference_in_changes_between_members_as_percent_of_their_mean_size": null}}}, {"quantity": "the film's energy over the compound's usual crystal, against free H2O at 0 K, in meV per cation", "methods_and_checks": ["Single points, in VASP unless another code is named, on r²SCAN+rVV10 structures that the learned potential PET-MAD searched, at 0 K with static nuclei. One-shot HSE06 is HSE06's energy and levels on r²SCAN+rVV10's orbitals, without self-consistency. r²SCAN+rVV10's adsorption energies of water, with no vibrations, against 10 heats measured on oxides' powders: 39% off on average (our mark is 25%), and 10 are too large in size; the changes between them are 59% off (mark 50%), and 26 of 33 go the right way. This missed our marks. r²SCAN+rVV10's adsorption energies of water and ammonia, with no vibrations, against 6 from thermal desorption off single faces of TiO2 and MgO: 24% off on average (our mark is 25%), and 5 are too large in size; the changes between them are 40% off (mark 50%), and 6 of 6 go the right way. This met our marks. r²SCAN+rVV10's surface energies with water, against 7 measured on powders: 62% off on average (our mark is 25%), and 0 are too large in size; the changes between them are 92% off (mark 50%), and 13 of 17 go the right way. This missed our marks. A search with twice the effort, from another seed, found a lower form, by over 0.02 J/m², in 3 of 34 films with an ending or moved ions that keep their phase. The largest gain was 0.09 J/m², or 8% of their mean surface energy. The records give the forms so found, but a film with no such start may have missed as much."], "members": [{"member": "HfO2", "r²SCAN+rVV10": 106.2, "r²SCAN": 84.4, "PBEsol": 81.5, "LDA": 42.1, "one-shot HSE06": 93.0}, {"member": "ZrO2", "r²SCAN+rVV10": 92.1, "r²SCAN": 71.6, "PBEsol": 72.8, "LDA": 35.4, "one-shot HSE06": 81.7}, {"member": "Hf0.5Zr0.5O2", "r²SCAN+rVV10": 99.9, "r²SCAN": 78.8, "PBEsol": 77.2, "LDA": 38.2, "one-shot HSE06": 88.9}], "agreement": {"margin": 3.0, "all methods": {"on_each_member's_sign": {"agree": 3, "disagree": 0}, "on_each_pair's_order": {"agree": 2, "disagree": 0, "too_close_to_tell": 1}}, "r²SCAN against r²SCAN+rVV10": {"on_each_member's_sign": {"agree": 3, "disagree": 0}, "on_each_pair's_order": {"agree": 3, "disagree": 0}, "mean_difference": -21.1, "mean_absolute_difference_as_percent_of_the_mean_size": 21.3, "mean_absolute_difference_in_changes_between_members_as_percent_of_their_mean_size": 9.2}, "PBEsol against r²SCAN+rVV10": {"on_each_member's_sign": {"agree": 3, "disagree": 0}, "on_each_pair's_order": {"agree": 3, "disagree": 0}, "mean_difference": -22.2, "mean_absolute_difference_as_percent_of_the_mean_size": 22.4, "mean_absolute_difference_in_changes_between_members_as_percent_of_their_mean_size": 38.3}, "LDA against r²SCAN+rVV10": {"on_each_member's_sign": {"agree": 3, "disagree": 0}, "on_each_pair's_order": {"agree": 2, "disagree": 0, "too_close_to_tell": 1}, "mean_difference": -60.8, "mean_absolute_difference_as_percent_of_the_mean_size": 61.2, "mean_absolute_difference_in_changes_between_members_as_percent_of_their_mean_size": 52.5}, "one-shot HSE06 against r²SCAN+rVV10": {"on_each_member's_sign": {"agree": 3, "disagree": 0}, "on_each_pair's_order": {"agree": 3, "disagree": 0}, "mean_difference": -11.5, "mean_absolute_difference_as_percent_of_the_mean_size": 11.6, "mean_absolute_difference_in_changes_between_members_as_percent_of_their_mean_size": 19.9}}}, {"quantity": "the film's gap, in eV", "methods_and_checks": ["Single points, in VASP unless another code is named, on r²SCAN+rVV10 structures that the learned potential PET-MAD searched, at 0 K with static nuclei. One-shot HSE06 is HSE06's energy and levels on r²SCAN+rVV10's orbitals, without self-consistency. The crystals' ionisation energies in HSE06, one-shot or self-consistent, against 9 from photoemission on oxides and GaN: 7% off on average (our mark is 10%), and 3 are too large in size; the changes between them are 71% off (mark 50%), and 24 of 27 go the right way. This missed our marks. A search with twice the effort, from another seed, found a lower form, by over 0.02 J/m², in 3 of 34 films with an ending or moved ions that keep their phase. The largest gain was 0.09 J/m², or 8% of their mean surface energy. The records give the forms so found, but a film with no such start may have missed as much. With hydrogen on the faces, the levels depend on which of several nearly tied arrangements is lowest. In 33 of our first 94 watered films with several forms, those within 0.1 eV of each other differed by over 0.5 eV in the vacuum's step, and by up to 1.9 eV, or 30% of an ionisation energy. One-shot gaps are wider than self-consistent ones by 10% in TiO2, 32% in CeO2, and within 5% of them in our other compounds that had both."], "members": [{"member": "HfO2", "r²SCAN+rVV10": 5.08, "one-shot HSE06": 6.34}, {"member": "ZrO2", "r²SCAN+rVV10": 4.56, "one-shot HSE06": 5.78}, {"member": "Hf0.5Zr0.5O2", "r²SCAN+rVV10": 4.71, "one-shot HSE06": 5.95}], "agreement": {"margin": 0.05, "one-shot HSE06 against r²SCAN+rVV10": {"on_each_member's_sign": {"agree": 3, "disagree": 0}, "on_each_pair's_order": {"agree": 3, "disagree": 0}, "mean_difference": 1.24, "mean_absolute_difference_as_percent_of_the_mean_size": 25.9, "mean_absolute_difference_in_changes_between_members_as_percent_of_their_mean_size": 7.7}}}, {"quantity": "the crystal's ionisation energy through the film's faces, as their mean, in eV", "methods_and_checks": ["Single points, in VASP unless another code is named, on r²SCAN+rVV10 structures that the learned potential PET-MAD searched, at 0 K with static nuclei. One-shot HSE06 is HSE06's energy and levels on r²SCAN+rVV10's orbitals, without self-consistency. The crystals' ionisation energies in HSE06, one-shot or self-consistent, against 9 from photoemission on oxides and GaN: 7% off on average (our mark is 10%), and 3 are too large in size; the changes between them are 71% off (mark 50%), and 24 of 27 go the right way. This missed our marks. A search with twice the effort, from another seed, found a lower form, by over 0.02 J/m², in 3 of 34 films with an ending or moved ions that keep their phase. The largest gain was 0.09 J/m², or 8% of their mean surface energy. The records give the forms so found, but a film with no such start may have missed as much. With hydrogen on the faces, the levels depend on which of several nearly tied arrangements is lowest. In 33 of our first 94 watered films with several forms, those within 0.1 eV of each other differed by over 0.5 eV in the vacuum's step, and by up to 1.9 eV, or 30% of an ionisation energy. One-shot gaps are wider than self-consistent ones by 10% in TiO2, 32% in CeO2, and within 5% of them in our other compounds that had both."], "members": [{"member": "HfO2", "r²SCAN+rVV10": 6.77, "one-shot HSE06": 7.52}, {"member": "ZrO2", "r²SCAN+rVV10": 6.67, "one-shot HSE06": 7.42}, {"member": "Hf0.5Zr0.5O2", "r²SCAN+rVV10": 6.75, "one-shot HSE06": 7.5}], "agreement": {"margin": 0.05, "one-shot HSE06 against r²SCAN+rVV10": {"on_each_member's_sign": {"agree": 3, "disagree": 0}, "on_each_pair's_order": {"agree": 2, "disagree": 0, "too_close_to_tell": 1}, "mean_difference": 0.75, "mean_absolute_difference_as_percent_of_the_mean_size": 11.1, "mean_absolute_difference_in_changes_between_members_as_percent_of_their_mean_size": 0.0}}}, {"quantity": "the energy of the change from the bare film, against free H2O at 0 K, in eV for each (H2O taken up)", "methods_and_checks": ["Single points, in VASP unless another code is named, on r²SCAN+rVV10 structures that the learned potential PET-MAD searched, at 0 K with static nuclei. One-shot HSE06 is HSE06's energy and levels on r²SCAN+rVV10's orbitals, without self-consistency. r²SCAN+rVV10's adsorption energies of water, with no vibrations, against 10 heats measured on oxides' powders: 39% off on average (our mark is 25%), and 10 are too large in size; the changes between them are 59% off (mark 50%), and 26 of 33 go the right way. This missed our marks. r²SCAN+rVV10's adsorption energies of water and ammonia, with no vibrations, against 6 from thermal desorption off single faces of TiO2 and MgO: 24% off on average (our mark is 25%), and 5 are too large in size; the changes between them are 40% off (mark 50%), and 6 of 6 go the right way. This met our marks. r²SCAN+rVV10's surface energies with water, against 7 measured on powders: 62% off on average (our mark is 25%), and 0 are too large in size; the changes between them are 92% off (mark 50%), and 13 of 17 go the right way. This missed our marks. A search with twice the effort, from another seed, found a lower form, by over 0.02 J/m², in 3 of 34 films with an ending or moved ions that keep their phase. The largest gain was 0.09 J/m², or 8% of their mean surface energy. The records give the forms so found, but a film with no such start may have missed as much."], "members": [{"member": "HfO2", "r²SCAN+rVV10": -2.115, "r²SCAN": -1.984, "PBEsol": -1.829, "LDA": -2.158, "one-shot HSE06": -1.819}, {"member": "ZrO2", "r²SCAN+rVV10": -1.957, "r²SCAN": -1.832, "PBEsol": -1.689, "LDA": -2.017, "one-shot HSE06": -1.699}, {"member": "Hf0.5Zr0.5O2", "r²SCAN+rVV10": -2.013, "r²SCAN": -1.885, "PBEsol": -1.742, "LDA": -2.072, "one-shot HSE06": -1.741}], "agreement": {"margin": 0.03, "all methods": {"on_each_member's_sign": {"agree": 3, "disagree": 0}, "on_each_pair's_order": {"agree": 3, "disagree": 0}}, "r²SCAN against r²SCAN+rVV10": {"on_each_member's_sign": {"agree": 3, "disagree": 0}, "on_each_pair's_order": {"agree": 3, "disagree": 0}, "mean_difference": 0.128, "mean_absolute_difference_as_percent_of_the_mean_size": 6.3, "mean_absolute_difference_in_changes_between_members_as_percent_of_their_mean_size": 3.8}, "PBEsol against r²SCAN+rVV10": {"on_each_member's_sign": {"agree": 3, "disagree": 0}, "on_each_pair's_order": {"agree": 3, "disagree": 0}, "mean_difference": 0.275, "mean_absolute_difference_as_percent_of_the_mean_size": 13.6, "mean_absolute_difference_in_changes_between_members_as_percent_of_their_mean_size": 11.4}, "LDA against r²SCAN+rVV10": {"on_each_member's_sign": {"agree": 3, "disagree": 0}, "on_each_pair's_order": {"agree": 3, "disagree": 0}, "mean_difference": -0.054, "mean_absolute_difference_as_percent_of_the_mean_size": 2.7, "mean_absolute_difference_in_changes_between_members_as_percent_of_their_mean_size": 10.8}, "one-shot HSE06 against r²SCAN+rVV10": {"on_each_member's_sign": {"agree": 3, "disagree": 0}, "on_each_pair's_order": {"agree": 3, "disagree": 0}, "mean_difference": 0.275, "mean_absolute_difference_as_percent_of_the_mean_size": 13.6, "mean_absolute_difference_in_changes_between_members_as_percent_of_their_mean_size": 24.1}}}, {"quantity": "the mean surface stress, in N/m", "methods_and_checks": ["Single points, in VASP unless another code is named, on r²SCAN+rVV10 structures that the learned potential PET-MAD searched, at 0 K with static nuclei. One-shot HSE06 is HSE06's energy and levels on r²SCAN+rVV10's orbitals, without self-consistency. It hasn't been checked against measurements. A search with twice the effort, from another seed, found a lower form, by over 0.02 J/m², in 3 of 34 films with an ending or moved ions that keep their phase. The largest gain was 0.09 J/m², or 8% of their mean surface energy. The records give the forms so found, but a film with no such start may have missed as much."], "members": [{"member": "HfO2", "r²SCAN+rVV10": -1.19}, {"member": "ZrO2", "r²SCAN+rVV10": -1.02}, {"member": "Hf0.5Zr0.5O2", "r²SCAN+rVV10": -1.0}]}, {"quantity": "the polar shift in the film's middle, as a percentage of the crystal's", "methods_and_checks": ["Single points, in VASP unless another code is named, on r²SCAN+rVV10 structures that the learned potential PET-MAD searched, at 0 K with static nuclei. One-shot HSE06 is HSE06's energy and levels on r²SCAN+rVV10's orbitals, without self-consistency. It hasn't been checked against measurements. A search with twice the effort, from another seed, found a lower form, by over 0.02 J/m², in 3 of 34 films with an ending or moved ions that keep their phase. The largest gain was 0.09 J/m², or 8% of their mean surface energy. The records give the forms so found, but a film with no such start may have missed as much. With hydrogen on the faces, the levels depend on which of several nearly tied arrangements is lowest. In 33 of our first 94 watered films with several forms, those within 0.1 eV of each other differed by over 0.5 eV in the vacuum's step, and by up to 1.9 eV, or 30% of an ionisation energy."], "members": [{"member": "HfO2", "r²SCAN+rVV10": 97.0}, {"member": "ZrO2", "r²SCAN+rVV10": 95.0}, {"member": "Hf0.5Zr0.5O2", "r²SCAN+rVV10": 95.0}]}]}